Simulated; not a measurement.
{"formula": "Al5O3N3", "space_group": "Pmm2", "property": "elastic stiffness", "method": {"name": "r²SCAN, from the stresses under strains of about 1% with the atoms relaxed, at 0 K", "program": "dft", "known_error": "In our tests of r²SCAN on semiconductors and insulators without moments, the bulk modulus was typically 6% from the measured one (167 crystals), and the shear modulus 4%, mostly too high (57)."}, "notes": ["The constants are the independent ones, in Voigt's notation, with x along a and y in the plane of a and b.", "The first three moduli are a polycrystal's, as Hill's means of Reuss's and Voigt's bounds, and they give the sound speeds and the Debye temperature. The hydrostatic bulk modulus is a single crystal's, in the limit of zero pressure. The minimum conductivity is Cahill's estimate of what vibrations alone would carry in the same solid fully disordered, at high temperature, and isn't the crystal's.", "An elastically stable crystal can still have unstable vibrations.", "The remaining notes are on the crystal's structure and ground state.", "The gap in r²SCAN is typically 20 to 30% too narrow, by our tests."], "caution": "Some of these results are doubtful; see the notes after them.", "structure": {"cell": {"a": 3.059, "b": 9.286, "c": 4.369}, "sites": [["Al", "1a", 0, 0, 0], ["Al", "2g", 0, 0.3354, 0.0098], ["Al", "2h", 0.5, 0.1653, 0.5042], ["O", "1b", 0, 0.5, 0.8452], ["O", "2h", 0.5, 0.3075, 0.2291], ["N", "1c", 0.5, 0, 0.2529], ["N", "2g", 0, 0.1696, 0.7497]], "relaxed_in": "r²SCAN", "starting_structure": "a calculated one from the Alexandria database"}, "values": {"bulk_modulus_GPa": 134, "shear_modulus_GPa": 70.6, "young_modulus_GPa": 180, "poisson_ratio": 0.28, "elastically_stable": true, "elastic_constants_GPa": {"C11": 358, "C12": 16.9, "C13": 112, "C22": 267, "C23": 76.2, "C33": 188, "C44": 54.5, "C55": 137, "C66": 27.3}, "density_g_per_cm3": 3.01, "hydrostatic_bulk_modulus_GPa": 132, "bulk_modulus_bounds_GPa": [132, 136], "shear_modulus_bounds_GPa": [57.0, 84.2], "universal_anisotropy_index": 2.4, "bulk_over_shear_modulus": 1.89, "young_moduli_along_x_y_z_GPa": [287, 233, 134], "linear_compressibilities_along_x_y_z_per_TPa": [1.65, 2.72, 3.23], "longitudinal_sound_speed_km_per_s": 8.7, "transverse_sound_speed_km_per_s": 4.84, "mean_sound_speed_km_per_s": 5.39, "debye_temperature_K": 716, "minimum_lattice_thermal_conductivity_W_per_m_K": 2.0}, "ground_state": {"method": "r²SCAN", "program": "dft", "energy_above_hull_meV_per_atom": 117, "magnetic_order": "none"}, "notes_on_the_results": {"notes": ["The crystal is so anisotropic that its polycrystal's shear modulus, and what follows from that, is only a rough guide."]}, "run_times": {"this_property": ["r²SCAN relaxation in a fixed cell for the elastic constants, 6 runs (11 atoms, 140 k-points): from 9 s to 15 s (both of those: 5 steps) on 16 vCPUs (AMD EPYC), summing to 73 s.", "r²SCAN relaxation in a fixed cell for the elastic constants (11 atoms, 140 k-points, 2 steps): 14 s on 4 vCPUs (AMD EPYC).", "Together these used 20 vCPU-minutes."]}}